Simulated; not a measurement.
{"formula": "FeZn8", "space_group": "I4/mmm", "property": "electric field gradients and quadrupole couplings", "method": {"name": "r²SCAN", "program": "dft", "known_error": "In our tests on 74 crystals, none a known magnet or with a U, 83 quadrupole couplings lay typically 10% from the measured ones, but small ones can be far off, and in four salts with nearly degenerate d orbitals Fe's Mössbauer splittings were mostly 1.6 to 3 times too large."}, "notes": ["The gradients are for atoms at rest. Vzz is the tensor's principal value of largest size. A coupling is the size of eQVzz/h, for the isotope's tabulated quadrupole moment Q (Stone, IAEA, INDC(NDS)-0833, 2021). A site's number counts its element's sites in the structure's order.", "The gradients are those of the magnetic state, whose order, uneven filling of the orbitals or slight distortion can give a site a gradient or an asymmetry that the structure's symmetry forbids. Where it makes a site's atoms differ, the largest is given. An NQR line leaves out the hyperfine field of that order, which would split it.", "The remaining notes are on the crystal's structure and ground state.", "r²SCAN puts the magnetic metals Cr, Fe and Co too low in energy beside many of their compounds, so one that has been made can seem unstable, most of all where that element is among its competing phases.", "r²SCAN can give a metal moments that are too large, or that the real one lacks, and can choose the wrong order."], "caution": "Some of these results are doubtful; see the notes after them.", "values": {"sites": {"Fe": {"Vzz_1e21_V_per_m2": null}, "Zn1": {"Vzz_1e21_V_per_m2": 1.17, "asymmetry": 0.82, "Vzz_axis": "at right angles to c", "isotope": "67Zn", "quadrupole_coupling_size_MHz": 3.44, "highest_NQR_line_MHz": 0.938}, "Zn2": {"Vzz_1e21_V_per_m2": -1.51, "asymmetry": 0.14, "Vzz_axis": "at right angles to c (along its bonds to Fe and Zn)", "isotope": "67Zn", "quadrupole_coupling_size_MHz": 4.45, "highest_NQR_line_MHz": 1.33}}}, "structure": {"cell": {"a": 8.053, "c": 3.785}, "sites": [["Fe", "2a", 0, 0, 0], ["Zn", "8h", 0.3351, 0.3351, 0], ["Zn", "8i", 0.3321, 0, 0]], "relaxed_in": "r²SCAN", "starting_structure": "a calculated one from the Alexandria database"}, "ground_state": {"method": "r²SCAN", "program": "dft", "energy_above_hull_meV_per_atom": 39, "magnetic_order": "antiferromagnetic"}, "notes_on_the_results": {"notes": ["In 10²¹ V/m², Vzz comes out as −0.29 (asymmetry 0.42) at Fe. That isn't given as a value, since it changes much with the k-points.", "At Zn1, a coarser mesh of k-points changes the gradient by 6%.", "Where the asymmetry is near 1, Vzz's sign and axis say little.", "The remaining notes are on the crystal's structure and ground state.", "The crystal's relaxation began in space group C2/m with 9 atoms in the primitive cell, and ended within 0.03 Å of the higher symmetry of space group I4/mmm.", "In its magnetic order, a distortion strains the crystal by up to 0.3%, which is averaged out in the structure that is given."]}, "run_times": {"this_property": ["r²SCAN single point with electric field gradients, 2 runs (18 atoms, spin-polarised): 34 s (324 k-points) and 93 s (768 k-points) on 16 vCPUs (AMD EPYC)."]}}